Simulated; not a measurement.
{"formula": "Ca3PbBr8", "space_group": "P6_3mc", "property": "orbital make-up of the electronic states", "method": {"name": "r²SCAN+rVV10, with Löwdin's projections of the states", "program": "our DFT code", "known_error": "In our tests on 61 crystals, our DFT code and VASP agreed within 0.05 eV on a centre and 1 point on a share nine times in ten, but another choice of orbitals often changes a share by 10 to 60% of itself, and typically moves a centre by 0.1 eV, or by 0.3 for an early metal's d and 0.7 for a metal's p."}, "notes": ["Our DFT code projects the states on free atoms' orbitals, made orthogonal by Löwdin's method, and our own script averages over energy, so counts and shares are approximate.", "A shell's centre is the mean energy of the middle 80% of its filled states, over all its element's atoms, and its marks are the means around their 10% and 90% points. Its count includes its share of the bonds, so a formally empty shell has one too.", "Energies are from the valence-band top, and states are counted down to −17 eV. A shell may have gaps between its marks, so its centre is a mean and needn't be a level. Weight in a distant band can pull a mark far out, and the centre too.", "The shares of the highest filled and the lowest empty state are means over any states that are degenerate with them. Those within 0.3 eV can differ, since a flatter band nearby can outweigh that state.", "The rest of the states lies in shells that aren't named, such as most elements' outer s, or in no orbital, as between the atoms. Most metals' empty p shells aren't projected on, so their neighbours' counts and shares take in part of that weight.", "The empty d shell of Ca is projected on for the shares, and not for the counts.", "The d shell of Ca is wide enough to take in part of the neighbours' states, so its weight in the filled states can be too high.", "These states are calculated without spin–orbit coupling, which would split Br 4p and Pb 6p.", "The remaining notes are on the crystal's structure and ground state.", "Without spin–orbit coupling, the gap in r²SCAN+rVV10 of a halide of Tl or Pb is typically about 10% too narrow.", "With spin–orbit coupling a gap in r²SCAN+rVV10 is usually too narrow, so it needn't be nearer the real one than the gap without."], "structure": {"cell": {"a": 8.458, "c": 13.267}, "sites": [["Ca", "6c", 0.1672, 0.8328, 0], ["Pb", "2b", "1/3", "2/3", 0.265], ["Br", "2a", 0, 0, 0.1173], ["Br", "2b", "1/3", "2/3", 0.8803], ["Br", "6c", 0.1554, 0.8446, 0.3772], ["Br", "6c", 0.4945, 0.5055, 0.1226]], "relaxed_in": "r²SCAN+rVV10", "starting_structure": "a calculated one from the Alexandria database"}, "values": {"filled_shells": {"Pb 6s": {"electrons_per_atom": 2.0, "centre_eV": -6.16, "lower_mark_eV": -7.5, "upper_mark_eV": -0.3}, "Pb 6p": {"electrons_per_atom": 1.4, "centre_eV": null, "lower_mark_eV": null, "upper_mark_eV": -1.6}, "Br 4p": {"electrons_per_atom": 5.6, "centre_eV": -1.51, "lower_mark_eV": -2.5, "upper_mark_eV": -0.7}}, "shares_within_0.3_eV_of_the_valence_band_top_percent": {"Br 4p": 81, "Pb 6s": 16, "Ca 3d": 3, "the rest": 1}, "shares_within_0.3_eV_of_the_conduction_band_bottom_percent": {"Pb 6p": 62, "Br 4p": 13, "Ca 3d": 12, "the rest": 13}, "shares_of_the_highest_filled_state_percent": {"Br 4p": 82, "Pb 6s": 15, "Ca 3d": 2, "the rest": 1}, "shares_of_the_lowest_empty_state_percent": {"Pb 6p": 64, "Br 4p": 17, "Ca 3d": 4, "the rest": 15}}, "ground_state": {"method": "r²SCAN+rVV10", "program": "our DFT code", "energy_above_hull_meV_per_atom": 18, "magnetic_order": "none"}, "notes_on_the_results": {"notes": ["Part of Pb 6p lies far down, among the s bands, which pull its lower mark down to −13.7 eV, and can pull its centre too, which comes out at −3.71 eV, so neither is given as a value."]}, "run_times": {"this_property": ["Our DFT code, r²SCAN+rVV10 single point with density of states, 2 runs (24 atoms, 48 k-points, 320-point k-mesh for the density of states): 37 to 55 s each on 16 vCPUs.", "Of these, the runs added for the analysis of the shells (methods run: r²SCAN+rVV10) used 15 vCPU-minutes.", "Of these, the runs added for the analysis of the band edges (methods run: r²SCAN+rVV10) used 9.9 vCPU-minutes.", "A calculation may also rest on runs that weren't added for it."]}}